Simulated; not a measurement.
{"material": "amorphous SiO₂/largely crystalline HfO₂ with an oxide layer of 75% Nd and 25% Sm", "family": "dipole layers between amorphous silica and largely crystalline hafnia", "design": {"dopant": "Sm", "codopant": "Nd", "share": 75}, "added_cations_1e14_per_cm2": {"Nd": 5.44, "Sm": 1.81}, "method": "Learned potentials made this structure. NEP89 quenched the two films, and PET-MAD relaxed them, and then, with every mass set to 25 u, melted the middle of the stack at 5000 K, held it at 3200 K for 4.5 ps, cooled it to 1400 K in 9 ps and then to 100 K, and relaxed it. r²SCAN in our DFT code at 500 eV (PAW, Γ point, dipole correction) then relaxed it for up to 12 steps, towards 0.12 eV/Å. Atoms tagged 0 stayed where the potentials put them, and those tagged 2 moved as one body. The undoped stacks' and crystalline oxides' values were calculated beforehand in our DFT code, with the same PAW files. A threshold shift is the vacuum step of a blank, which is the same stack with a layer of HfO₂, less this stack's. The learned potential is poor for open 4f shells, so it melted La in place of Nd, and only the DFT relaxation tells the two apart. There Nd is trivalent, with its 4f electrons held in the core, so their levels are left out of the gap. The learned potential is poor for open 4f shells, so it melted Y in place of Sm, and only the DFT relaxation tells the two apart. There Sm is trivalent, with its 4f electrons held in the core, so their levels are left out of the gap.", "check_against_measurements": "This method missed its check: for six elements, differences between mean shifts were 0.32 V off, where 0.25 was allowed and predicting no change gives 0.44. That supports a large change's direction, and not its size. The other quantities are unchecked. No measured shift was compared for Nd. No measured shift was compared for Sm.", "limits": "There is no silicon channel, gate metal or fixed charge, and the layer was put at the interface by hand. The potentials have no explicit long-range electrostatics. PET-MAD's energies favour large dipoles more than r²SCAN's do, so it probably exaggerates differences between layers. The slab's free faces can set its gap. The melt's height is fixed by an assumed volume for each oxide, which the added thickness mostly repeats.", "note": "This is one small glass. Its step scatters from glass to glass by 0.6 to 1.2 V, depending on the layer, so only the mean of many is a prediction. A state's shares are as our DFT code divides it among the atoms, and another division would give other shares.", "caution": "Some of these results are doubtful; see the notes after them.", "zero_of_the_shifts": "The blank only adds HfO₂ to HfO₂, which should shift nothing, yet its vacuum step lies 0.26 ± 0.05 V from that of the stack with no layer, for an unknown cause. So the zero of these shifts is unsure by about that much, and those from the blank were mostly more negative than the measured ones.", "threshold_shift_of_all_cells_V": {"mean": -0.48, "standard_error": 0.07, "cells": 128, "mean_from_the_stack_with_no_layer": -0.215}, "r2SCAN": {"vacuum_step_hafnia_less_silica_eV": -2.963, "slab_gap_eV": 0.508, "highest_filled_state_shares": {"Si": 0.06, "O": 0.94, "Hf": 0.0, "Nd": 0.0, "Sm": 0.0}, "lowest_empty_state_shares": {"Si": 0.0, "O": 0.4, "Hf": 0.6, "Nd": 0.0, "Sm": 0.0}, "threshold_shift_V": 1.59, "largest_force_left_eV_per_angstrom": 0.109, "dopants": {"Nd": {"effective_coordination_number": 4.81, "oxygen_bond_angstrom": 2.351, "share_of_its_oxygens_on_Si": 0.57, "share_of_its_oxygens_on_Hf": 0.33}, "Sm": {"effective_coordination_number": 5.42, "oxygen_bond_angstrom": 2.332, "share_of_its_oxygens_on_Si": 0.5, "share_of_its_oxygens_on_Hf": 0.58}}, "Si_O_Si_bridges": 42, "oxygens_on_one_Si": 12, "O_O_bonds": 0}, "structure_from_the_learned_potentials": {"cell_angstrom": [10.5, 10.5, 29.0], "elements": "Si Si Si O Si O Si O O O O Si Si Si Si O O Si O Si Si O O Si O Si O O Si O O Si O Si O Si Si O Si Si Si O O O O O O O O Si O O O O Si O O O O O O O O O O O O O O O O O O Hf Hf O O O O O O O O O Hf O O O O O O O O Hf O O O Hf O Hf O O Hf O Hf Hf Hf O O O Hf O O Hf Hf O O Hf O O Hf Hf O O O Hf Hf O O Hf Hf O Hf O O O O Hf Hf O O Hf O O O O O O O Nd Nd Nd O Nd O O O Sm O Nd O O Nd Sm", "tags": "10111100011101110101110110100110100001000111000001010100100100000101011121111211211122212221211122121122112222222211222211212111121121211212122111111111111111111111", "positions_angstrom": [[3.659, 5.264, 11.126], [4.583, 10.281, 6.058], [5.053, 7.712, 10.752], [2.224, 9.956, 11.984], [8.048, 1.296, 11.088], [8.423, 4.05, 9.996], [7.96, 3.932, 8.443], [3.571, 0.845, 5.3], [2.392, 4.998, 7.562], [2.548, 2.032, 12.727], [5.747, 6.888, 9.559], [5.013, 7.242, 15.536], [2.43, 1.911, 5.817], [2.45, 9.659, 10.38], [5.834, 3.059, 11.905], [2.849, 0.538, 9.674], [4.439, 0.126, 7.661], [2.503, 3.572, 13.254], [9.932, 1.533, 7.316], [8.522, 4.018, 11.597], [7.999, 8.767, 11.507], [4.503, 6.536, 11.765], [4.771, 2.489, 8.838], [2.119, 0.514, 13.23], [6.967, 4.259, 12.132], [3.667, 1.329, 8.462], [3.067, 5.881, 9.742], [2.744, 3.464, 5.388], [8.448, 7.494, 6.614], [5.206, 8.672, 16.431], [3.776, 8.649, 10.343], [3.612, 7.319, 6.345], [2.45, 4.822, 12.179], [7.721, 10.218, 5.876], [0.664, 5.128, 5.696], [2.115, 6.365, 8.393], [6.062, 6.389, 8.083], [8.884, 2.412, 11.978], [2.249, 4.91, 5.937], [8.604, 1.15, 8.17], [9.87, 1.815, 5.712], [4.583, 3.901, 11.278], [1.028, 9.052, 9.729], [9.061, 8.288, 10.346], [9.361, 3.34, 5.375], [0.924, 1.578, 5.247], [7.606, 2.42, 7.985], [9.434, 7.773, 7.892], [8.337, 8.736, 5.574], [10.3, 7.984, 9.276], [4.711, 6.505, 7.223], [5.672, 2.304, 13.343], [7.852, 10.403, 7.489], [6.567, 1.942, 10.937], [9.651, 4.77, 6.118], [9.295, 4.494, 7.691], [0.7, 6.616, 9.175], [6.132, 10.405, 5.531], [3.072, 6.178, 5.288], [9.413, 4.984, 12.456], [4.128, 8.732, 5.758], [7.008, 7.414, 7.308], [8.808, 6.131, 5.784], [6.715, 4.896, 8.073], [2.352, 7.602, 7.354], [0.587, 0.492, 13.759], [8.712, 0.802, 5.133], [8.51, 8.162, 12.891], [2.51, 1.845, 7.444], [8.867, 0.959, 9.74], [3.396, 7.381, 15.28], [1.149, 3.727, 14.169], [8.54, 1.666, 23.794], [3.101, 6.881, 19.818], [8.16, 10.437, 19.733], [4.097, 3.415, 18.021], [6.003, 7.616, 14.319], [8.51, 3.416, 21.839], [0.923, 8.55, 16.372], [9.466, 3.428, 18.21], [0.855, 8.652, 23.867], [4.373, 8.706, 20.2], [6.868, 6.987, 18.17], [1.85, 5.33, 19.651], [4.664, 5.154, 22.324], [8.544, 8.658, 23.803], [8.507, 10.405, 21.847], [4.275, 6.954, 18.253], [5.784, 3.407, 22.027], [3.294, 1.658, 23.806], [8.513, 6.916, 21.838], [4.353, 1.668, 20.058], [0.54, 6.91, 22.038], [2.984, 3.362, 19.743], [1.882, 8.459, 19.48], [9.603, 5.16, 20.186], [3.296, 8.649, 23.794], [7.254, 6.907, 23.42], [1.481, 3.275, 18.366], [9.92, 5.162, 22.325], [6.626, 3.492, 17.984], [8.109, 0.396, 14.845], [7.248, 3.412, 23.42], [3.261, 6.888, 21.846], [8.306, 6.939, 19.716], [2.93, 10.423, 19.728], [9.92, 8.657, 22.337], [3.254, 10.411, 21.849], [3.255, 3.398, 21.84], [3.294, 5.145, 23.8], [9.921, 1.66, 22.332], [0.853, 1.66, 23.862], [0.851, 5.16, 23.858], [7.252, 10.409, 23.428], [5.661, 8.676, 18.524], [1.235, 5.168, 16.628], [0.532, 3.41, 22.041], [2.005, 10.405, 23.437], [6.105, 8.655, 23.851], [0.533, 10.407, 22.054], [8.13, 3.444, 19.711], [5.652, 5.294, 18.378], [6.099, 5.158, 23.849], [1.81, 1.588, 20.022], [8.541, 5.166, 23.79], [0.263, 5.016, 18.399], [5.59, 1.655, 18.299], [7.126, 8.667, 20.001], [5.383, 1.58, 16.199], [2.003, 6.901, 23.43], [0.249, 8.776, 18.305], [1.589, 10.491, 18.082], [4.663, 1.659, 22.33], [9.648, 8.691, 20.15], [6.101, 1.664, 23.853], [7.048, 1.721, 19.826], [7.089, 5.2, 19.87], [4.672, 8.653, 22.327], [0.27, 1.597, 18.478], [5.779, 10.408, 22.043], [9.561, 1.629, 20.163], [2.004, 3.406, 23.428], [5.786, 6.904, 22.029], [4.403, 5.096, 20.126], [8.007, 10.382, 11.852], [7.816, 3.916, 14.961], [9.49, 10.375, 18.151], [3.126, 0.089, 14.48], [3.658, 3.896, 14.376], [2.356, 3.018, 16.246], [5.973, 0.014, 14.532], [9.518, 2.445, 14.594], [0.376, 1.861, 16.413], [9.722, 9.292, 14.64], [9.828, 6.901, 18.239], [6.727, 10.404, 18.178], [4.163, 10.366, 18.135], [5.754, 3.533, 15.306], [9.746, 6.942, 14.872], [1.328, 6.248, 14.7], [5.45, 5.732, 16.153], [6.37, 8.512, 11.329], [7.859, 6.102, 13.942], [2.951, 9.41, 16.342]]}, "structure_after_r2SCAN": {"cell_angstrom": [10.5, 10.5, 29.0], "elements": "Si Si Si O Si O Si O O O O Si Si Si Si O O Si O Si Si O O Si O Si O O Si O O Si O Si O Si Si O Si Si Si O O O O O O O O Si O O O O Si O O O O O O O O O O O O O O O O O O Hf Hf O O O O O O O O O Hf O O O O O O O O Hf O O O Hf O Hf O O Hf O Hf Hf Hf O O O Hf O O Hf Hf O O Hf O O Hf Hf O O O Hf Hf O O Hf Hf O Hf O O O O Hf Hf O O Hf O O O O O O O Nd Nd Nd O Nd O O O Sm O Nd O O Nd Sm", "tags": "10111100011101110101110110100110100001000111000001010100100100000101011121111211211122212221211122121122112222222211222211212111121121211212122111111111111111111111", "positions_angstrom": [[3.576, 5.268, 11.103], [4.583, 10.281, 6.058], [4.967, 7.702, 10.7], [2.064, 9.916, 11.882], [8.031, 1.278, 11.056], [8.415, 4.061, 9.997], [7.96, 3.932, 8.443], [3.571, 0.845, 5.3], [2.392, 4.998, 7.562], [2.196, 2.039, 12.508], [5.736, 6.852, 9.572], [4.616, 7.245, 15.311], [2.43, 1.911, 5.817], [2.374, 9.648, 10.29], [5.71, 2.986, 11.756], [2.804, 0.524, 9.641], [4.439, 0.126, 7.661], [2.229, 3.545, 13.104], [9.932, 1.533, 7.316], [8.416, 4.019, 11.587], [7.89, 8.757, 11.406], [4.436, 6.531, 11.741], [4.771, 2.489, 8.838], [1.895, 0.515, 13.061], [6.837, 4.191, 12.072], [3.667, 1.329, 8.462], [3.055, 5.911, 9.722], [2.744, 3.464, 5.388], [8.448, 7.494, 6.614], [4.775, 8.667, 16.23], [3.682, 8.617, 10.297], [3.612, 7.319, 6.345], [2.293, 4.849, 12.096], [7.721, 10.218, 5.876], [0.664, 5.128, 5.696], [2.115, 6.365, 8.393], [6.062, 6.389, 8.083], [8.814, 2.416, 11.983], [2.249, 4.91, 5.937], [8.604, 1.15, 8.17], [9.87, 1.815, 5.712], [4.45, 3.889, 11.268], [0.957, 9.064, 9.645], [9.009, 8.257, 10.317], [9.361, 3.34, 5.375], [0.924, 1.578, 5.247], [7.606, 2.42, 7.985], [9.434, 7.773, 7.892], [8.337, 8.736, 5.574], [10.273, 7.965, 9.259], [4.711, 6.505, 7.223], [5.48, 2.203, 13.186], [7.852, 10.403, 7.489], [6.55, 1.891, 10.864], [9.651, 4.77, 6.118], [9.295, 4.494, 7.691], [0.695, 6.609, 9.188], [6.132, 10.405, 5.531], [3.072, 6.178, 5.288], [9.24, 5.036, 12.466], [4.128, 8.732, 5.758], [7.008, 7.414, 7.308], [8.808, 6.131, 5.784], [6.715, 4.896, 8.073], [2.352, 7.602, 7.354], [0.397, 0.386, 13.687], [8.712, 0.802, 5.133], [8.307, 8.093, 12.792], [2.51, 1.845, 7.444], [8.891, 0.962, 9.738], [2.999, 7.358, 14.983], [0.843, 3.742, 13.987], [8.038, 1.712, 23.591], [2.627, 6.93, 19.616], [7.709, 10.469, 19.527], [3.635, 3.395, 17.82], [5.725, 7.571, 14.188], [8.007, 3.463, 21.637], [0.446, 8.637, 16.186], [9.006, 3.477, 17.986], [0.353, 8.698, 23.664], [3.902, 8.748, 20.01], [6.418, 7.03, 17.978], [1.368, 5.414, 19.424], [4.162, 5.201, 22.121], [8.041, 8.705, 23.6], [8.005, 10.452, 21.645], [3.815, 6.999, 18.063], [5.282, 3.454, 21.824], [2.792, 1.705, 23.603], [8.01, 6.963, 21.635], [3.883, 1.705, 19.886], [0.037, 6.957, 21.835], [2.524, 3.404, 19.541], [1.413, 8.496, 19.281], [9.132, 5.194, 19.98], [2.793, 8.696, 23.591], [6.751, 6.954, 23.217], [1.006, 3.346, 18.22], [9.418, 5.209, 22.122], [6.167, 3.538, 17.784], [7.833, 0.453, 14.723], [6.746, 3.458, 23.217], [2.758, 6.934, 21.643], [7.847, 6.983, 19.507], [2.47, 10.464, 19.529], [9.418, 8.704, 22.134], [2.752, 10.458, 21.646], [2.753, 3.445, 21.637], [2.791, 5.192, 23.597], [9.418, 1.706, 22.129], [0.351, 1.707, 23.659], [0.348, 5.206, 23.655], [6.749, 10.456, 23.225], [5.206, 8.711, 18.33], [0.824, 5.213, 16.424], [0.03, 3.456, 21.838], [1.502, 10.452, 23.234], [5.602, 8.702, 23.649], [0.031, 10.454, 21.851], [7.671, 3.49, 19.484], [5.192, 5.35, 18.184], [5.597, 5.205, 23.646], [1.351, 1.634, 19.84], [8.038, 5.213, 23.588], [-0.205, 5.076, 18.167], [5.145, 1.67, 18.122], [6.655, 8.697, 19.818], [5.072, 1.519, 16.056], [1.501, 6.948, 23.228], [-0.206, 8.833, 18.092], [1.134, 10.534, 17.927], [4.161, 1.706, 22.127], [9.174, 8.744, 19.958], [5.599, 1.711, 23.65], [6.59, 1.762, 19.625], [6.621, 5.244, 19.673], [4.169, 8.7, 22.124], [-0.162, 1.649, 18.284], [5.277, 10.455, 21.84], [9.092, 1.689, 19.968], [1.502, 3.452, 23.226], [5.283, 6.95, 21.826], [3.921, 5.134, 19.927], [8.01, 10.356, 11.814], [7.619, 3.969, 14.875], [9.039, 10.43, 17.96], [2.988, 0.176, 14.256], [3.347, 3.769, 14.272], [1.924, 3.196, 16.099], [5.649, 0.073, 14.352], [9.204, 2.412, 14.464], [0.052, 1.904, 16.247], [9.385, 9.316, 14.45], [9.365, 6.956, 18.046], [6.286, 10.417, 18.006], [3.73, 10.404, 17.958], [5.495, 3.533, 15.189], [9.423, 6.952, 14.778], [0.914, 6.172, 14.411], [5.003, 5.758, 16.012], [6.253, 8.587, 11.243], [7.602, 6.101, 13.843], [2.529, 9.479, 16.094]]}, "notes_on_the_results": {"known_limit": "Where our DFT code holds a lanthanide's 4f shell in the core, it uses pslibrary's PAW files with an added f projector. That projector was set by agreement with VASP, so a repeat in VASP isn't wholly independent. "}, "run_times": ["melt and quench of 2 cells with the learned potential PET-MAD, 64 runs (164 atoms): 2,916 to 4,838 s each on 4 vCPUs (AMD EPYC, Intel Xeon).", "r²SCAN relaxation in our DFT code, 128 runs (164 atoms): 154 to 1,115 s each on 16 vCPUs (AMD EPYC, Intel Xeon).", "HSE06 single point in our DFT code, 4 runs (164 atoms): 474 to 1,267 s each on 16 vCPUs (AMD EPYC, Intel Xeon)."]}